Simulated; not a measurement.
{"formula": "TlBaVS4", "space_group": "P2_1/m", "property": "Bader charges", "method": {"name": "r²SCAN+rVV10, with Bader's analysis of the density", "program": "our DFT code", "known_error": "In our tests on over 100 crystals, our DFT code's and VASP's mean charges of an element differed by 0.01 e in the median, and by about 0.3 e at most, in perchlorates, where our DFT code's match a calculation with all the electrons."}, "notes": ["Sites are numbered by element in the order of the structure's list, and are given only where an element's atoms differ by 0.05 e or more.", "A Bader charge is not an oxidation state: in a salt it's usually smaller, and in an alloy it also counts how the atoms share the space.", "Our own script averages the atoms' charges, and gives any maximum of the density on a bond between two like atoms of a non-metal or metalloid to those atoms.", "The values leave out spin–orbit coupling.", "The remaining notes are on the crystal's structure and ground state.", "The gap in r²SCAN+rVV10 is typically 20 to 30% too narrow, by our tests."], "values": {"mean_charges_e": {"Tl": 0.69, "Ba": 1.49, "V": 1.58, "S": -0.94}, "charges_of_unlike_sites_e": {"S1": -1.05, "S2": -0.9, "S3": -0.91}, "mean_basin_volumes_Å3": {"Tl": 30.8, "Ba": 26.2, "V": 9.5, "S": 30.9}}, "structure": {"cell": {"a": 6.699, "b": 6.687, "c": 8.938, "beta": 108.2}, "sites": [["Tl", "2e", 0.1961, 0.25, 0.425], ["Ba", "2e", 0.2774, 0.25, 0.9676], ["V", "2e", 0.682, 0.25, 0.7819], ["S", "2e", 0.8363, 0.25, 0.0347], ["S", "2e", 0.9023, 0.25, 0.6544], ["S", "4f", 0.5205, 0.0034, 0.2785]], "relaxed_in": "r²SCAN+rVV10", "starting_structure": "a calculated one from the Alexandria database"}, "ground_state": {"method": "r²SCAN+rVV10", "program": "our DFT code", "energy_above_hull_meV_per_atom": 0, "magnetic_order": "none"}, "run_times": {"this_property": ["Our DFT code, r²SCAN+rVV10 single point with Bader charges (14 atoms, 96 k-points): 22 s on 16 vCPUs (Intel Xeon)."]}}